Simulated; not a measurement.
{"formula": "Ba3GeO", "space_group": "I4/mcm", "property": "lattice thermal conductivity", "of": {"temperature_K": 300}, "method": {"name": "harmonic phonons by finite displacements in r²SCAN+rVV10", "program": "Our DFT code for the forces and phonopy 4.13 for the interpolation, with our own scripts for the force constants and sums", "known_error": "In our tests of r²SCAN, 11 of 136 crystals with a measured structure had an imaginary mode, and in 7 crystals whose lowest mode was at 20i to 73i cm⁻¹, VASP's lay within 9 cm⁻¹ of it."}, "caution": "Some of these results are doubtful; see the notes after them.", "structure": {"cell": {"a": 7.524, "c": 10.747}, "sites": [["Ba", "4a", 0, 0, 0.25], ["Ba", "8h", 0.1987, 0.6987, 0], ["Ge", "4b", 0, 0.5, 0.25], ["O", "4c", 0, 0, 0]], "relaxed_in": "r²SCAN+rVV10", "starting_structure": "a calculated one from the Open Quantum Materials Database"}, "values": {"conductivity_W_per_m_K": null}, "ground_state": {"method": "r²SCAN+rVV10", "program": "our DFT code", "energy_above_hull_meV_per_atom": 9, "magnetic_order": "none"}, "notes_on_the_results": {"notes": ["No conductivity was calculated, since the Boltzmann equation needs every phonon to be real.", "With so small a gap the electrons are smeared by 0.15 eV, as a metal's are, which can put some of them across it.", "There are imaginary modes at 2 of the 4 wavevectors that were calculated. The lowest calculated mode is 26i cm⁻¹ at Γ. It has 97% of its kinetic energy on Ba. Ba moves furthest. So the crystal would distort at 0 K, unless zero-point motion prevents it. Heat can make such a structure stable, which harmonic phonons can't show.", "The remaining notes are on the crystal's structure and ground state.", "The crystal lies 9 meV per atom above another structure of this formula, one from the Materials Project in space group Pnma.", "In r²SCAN+rVV10, a gap as narrow as this crystal's is often half the real one, or less."]}, "run_times": {"this_property": ["Our DFT code, r²SCAN+rVV10 single point (10 atoms, 6×6×6 k-mesh): 17 s on 4 vCPUs (AMD EPYC).", "Our DFT code, r²SCAN+rVV10 single point, 48 runs: from 17 s (10 atoms, 8×8×8 k-mesh) to 3.3 min (20 atoms, 256 k-points) on 16 vCPUs (AMD EPYC), summing to 55 min.", "phonopy, phonon spectrum and thermal properties from given force constants (10 atoms): 2 s on 4 vCPUs (AMD EPYC).", "phonopy, phonon density of states from given force constants (10 atoms): 2 s on 4 vCPUs (AMD EPYC).", "Together these used 15 vCPU-hours."]}}